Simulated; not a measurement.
{"formula": "Ag2BiCuF8", "space_group": "P-1", "property": "magnetic ground state among collinear orders", "method": {"name": "r²SCAN", "program": "dft", "known_error": "On oxides and halides that come out as metals without a U in our tests, it told rightly whether a magnet has a net moment or is an antiferromagnet in 25 of 44, and gave moments to 32 of 38 that have no magnetic order. Its competing phases and elements may have used one too. Put on one zero, their energies agreed within 0.13 meV per atom in nine of ten, but about one magnetic run in fifty ended in another state."}, "notes": ["The moments are spins alone, and a site's is that within a sphere whose radius is about 0.4 of its atom's shortest bond.", "A label such as F1 counts that element's sites, in the structure's order.", "The values with spin–orbit coupling rest on a further run, with no atom moved and the spins started along c. All the others leave it out.", "The polarisation is averaged over about 0.1 eV.", "Without a U, r²SCAN can turn an insulating oxide or halide with moments into a metal.", "r²SCAN can give a metal moments that are too large, or that the real one lacks, and can choose the wrong order."], "caution": "Some of these results are doubtful; see the notes after them.", "values": {"magnetic_order": "ferrimagnetic", "kind_of_order_is_decided_in_this_method": true, "net_moment_μB_per_formula_unit": 0.0, "site_moments_μB": {"Ag": -0.3, "Cu": 0.71, "F1": 0.05, "F2": -0.05, "F4": -0.04}, "spin_polarisation_at_fermi_level_percent": 100, "whole_band_gap_of_the_insulating_spin_eV": 1.81, "with_spin_orbit": {"sizes_of_spin_moments_μB": {"Ag": 0.3, "Cu": 0.7}}, "without_it_on_the_same_k_points": {"sizes_of_spin_moments_μB": {"Ag": 0.3, "Cu": 0.71}}, "list_of_orders": [{"order": "the ground state's order (spins opposed in none of the Ag–Ag pairs at 3.66 Å, all of the Ag–Cu pairs at 3.70 Å, all at 3.73 Å, all at 3.75 Å and none of the Ag–Ag pairs at 4.24 Å)", "energy_meV_per_magnetic_atom": 0}, {"order": "spins opposed in none of the Ag–Ag pairs at 3.66 Å, all of the Ag–Cu pairs at 3.70 Å, all at 3.73 Å, all at 3.75 Å and all of the Ag–Ag pairs at 4.24 Å", "energy_meV_per_magnetic_atom": 10.1}, {"order": "spins opposed in none of the Ag–Ag pairs at 3.66 Å, all of the Ag–Cu pairs at 3.70 Å, none at 3.73 Å, all at 3.75 Å and all of the Ag–Ag pairs at 4.24 Å", "energy_meV_per_magnetic_atom": 11.3}, {"order": "spins opposed in all of the Ag–Ag pairs at 3.66 Å, none of the Ag–Cu pairs at 3.70 Å, none at 3.73 Å, all at 3.75 Å and all of the Ag–Ag pairs at 4.24 Å", "energy_meV_per_magnetic_atom": 25}]}, "structure": {"cell": {"a": 4.029, "b": 5.328, "c": 7.884, "alpha": 88.14, "beta": 89.55, "gamma": 86.7}, "sites": [["Ag", "2i", 0.4726, 0.4872, 0.2689], ["Bi", "1a", 0, 0, 0], ["Cu", "1b", 0, 0, 0.5], ["F", "2i", 0.0378, 0.1451, 0.2822], ["F", "2i", 0.036, 0.3396, 0.8147], ["F", "2i", 0.3686, 0.7637, 0.4693], ["F", "2i", 0.4965, 0.7717, 0.9479]], "relaxed_in": "r²SCAN", "starting_structure": "a calculated one from the Alexandria database"}, "ground_state": {"method": "r²SCAN", "program": "dft", "energy_above_hull_meV_per_atom": 59}, "notes_on_the_results": {"notes": ["By their coarse meshes of k-points, the list's energies can be several meV off.", "This is the lowest state found from 16 collinear starts. The list's distances and energies, per Cu, are from rougher runs with fewer k-points, on the structure relaxed from parallel spins. Some spins of a parallel start turned over by themselves, so there is no relaxed parallel state to compare with. The list leaves out further states, from +18.7 up.", "The ground state's Fermi level lies about 0.3 eV below a gap of about 1.1 eV, with 1 hole between them for every 12 atoms. It is a half-metal, with its gap in the spin of the negative moments."]}}